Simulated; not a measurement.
{"formula": "NbBS", "space_group": "R-3m", "property": "plasma frequency and Fermi velocity", "method": {"name": "r²SCAN+rVV10", "program": "The DFT code and BoltzTraP2 26.3.1", "known_error": "In our tests on 28 metals, its plasma frequencies missed the measured ones by 13% in the median and were mostly too high, most of all in the magnets Fe and FeSn, at 1.7 and 2.6 times the measured."}, "notes": ["BoltzTraP2 interpolated the bands from 1909 irreducible k-points. The sums over the Fermi surface are at 300 K, without spin–orbit coupling. The plasma frequency is Drude's, unscreened. All electrons are taken to have one mean free path λ, which isn't calculated. Correlations that make electrons heavier are left out."], "caution": "The crystal's structure or ground state is in some doubt; see the notes after the results.", "values": {"plasma_frequency_eV": 2.79, "rms_fermi_velocity_1e5_m_per_s": 4.53, "resistivity_times_mean_free_path_1e-16_ohm_m2": 34.1, "lowest_plasma_frequency_eV": 0.31, "highest_plasma_frequency_eV": 3.41, "resistivity_times_mean_free_path_along_best_axis_1e-16_ohm_m2": 22.8, "resistivity_times_mean_free_path_along_worst_axis_1e-16_ohm_m2": null}, "structure": {"cell": {"a": 3.201, "c": 28.603}, "sites": [["Nb", "6c", 0, 0, 0.0554], ["B", "6c", 0, 0, 0.3336], ["S", "6c", 0, 0, 0.2208]], "relaxed_in": "r²SCAN+rVV10", "starting_structure": "a calculated one from the Open Quantum Materials Database"}, "ground_state": {"method": "r²SCAN+rVV10", "program": "dft", "energy_above_hull_meV_per_atom": 18, "magnetic_order": "none"}, "notes_on_the_results": {"notes": ["The plasma frequency is 3.41 eV in the ab plane and 0.31 along c, with a root mean square of 2.79. On their own k-mesh, these sums have 0.20 states per eV and atom at the Fermi level.", "The resistivity times λ is 22.8 × 10⁻¹⁶ Ω m² in the ab plane and 2100 along c, with a harmonic mean of 34.1. A product of over 999 isn't given as a value, since it is only rough, and the k-mesh's noise can make it far too low.", "The remaining notes are on the crystal's structure and ground state.", "The crystal lies 18 meV per atom above another structure of this formula, one from our own calculations in space group R3m."]}, "run_times": {"this_property": ["r²SCAN+rVV10 single point with band energies (6 atoms, 675 k-points, bands at 111 k-points): 8 s on 4 vCPUs (AMD EPYC).", "r²SCAN+rVV10 single point with band energies, 6 runs (6 atoms, 675 k-points): from 6 s (bands at 264 k-points) to 17 s (bands at 1,909 k-points) on 16 vCPUs (AMD EPYC), summing to 55 s.", "BoltzTraP2, band interpolation and Boltzmann transport, 4 runs (6 atoms, 2 bands): from 4 s (111 irreducible k-points) to 18 s (1,909 irreducible k-points) on 4 vCPUs (AMD EPYC), summing to 32 s.", "Together these used 17 vCPU-minutes."]}}